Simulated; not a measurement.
{"formula": "Ca2Rh2Sb", "space_group": "C2/c", "property": "plasma frequency and Fermi velocity", "method": {"name": "r²SCAN", "program": "The DFT code and BoltzTraP2 26.3.1", "known_error": "In our tests on 28 metals, its plasma frequencies missed the measured ones by 13% in the median and were mostly too high, most of all in the magnets Fe and FeSn, at 1.7 and 2.6 times the measured."}, "notes": ["BoltzTraP2 interpolated the bands from 2076 irreducible k-points. The sums over the Fermi surface are at 300 K, without spin–orbit coupling. The plasma frequency is Drude's, unscreened. All electrons are taken to have one mean free path λ, which isn't calculated. Correlations that make electrons heavier are left out."], "values": {"plasma_frequency_eV": 2.5, "rms_fermi_velocity_1e5_m_per_s": 4.67, "resistivity_times_mean_free_path_1e-16_ohm_m2": 39.9, "lowest_plasma_frequency_eV": 1.68, "highest_plasma_frequency_eV": 3.45, "resistivity_times_mean_free_path_along_best_axis_1e-16_ohm_m2": 24.1, "resistivity_times_mean_free_path_along_worst_axis_1e-16_ohm_m2": 67.0}, "structure": {"cell": {"a": 9.945, "b": 5.697, "c": 7.935, "beta": 102.92}, "sites": [["Ca", "8f", 0.1478, 0.1426, 0.148], ["Rh", "8f", 0.1341, 0.3611, 0.5007], ["Sb", "4e", 0, 0.6284, 0.25]], "relaxed_in": "r²SCAN", "starting_structure": "a calculated one from the Open Quantum Materials Database"}, "ground_state": {"method": "r²SCAN", "program": "dft", "energy_above_hull_meV_per_atom": 48, "magnetic_order": "none"}, "notes_on_the_results": {"notes": ["The plasma frequency is 3.45 eV at 18° from c, 2.00 at 18° from the normal to the bc plane and 1.68 along b, with a root mean square of 2.50. On their own k-mesh, these sums have 0.24 states per eV and atom at the Fermi level.", "The resistivity times λ is 24.1 × 10⁻¹⁶ Ω m² at 18° from c, 53.4 at 18° from the normal to the bc plane and 67.0 along b, with a harmonic mean of 39.9."]}, "run_times": {"this_property": ["r²SCAN single point with band energies, 8 runs (10 atoms, 200 k-points): from 14 s (bands at 93 k-points) to 39 s (bands at 1,038 k-points) on 16 vCPUs (AMD EPYC), summing to 3.5 min.", "BoltzTraP2, band interpolation and Boltzmann transport, 4 runs (10 atoms): from 3 s (5 bands, 93 irreducible k-points) to 19 s (6 bands, 2,076 irreducible k-points) on 4 vCPUs (AMD EPYC), summing to 29 s.", "Together these used 58 vCPU-minutes."]}}